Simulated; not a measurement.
{"formula": "Mg8InGa2", "space_group": "C2/m", "property": "optical response and colour of a metal", "method": {"name": "r²SCAN", "program": "dft", "known_error": "In our tests on 21 metals, its reflectance near 633 nm missed the measured one by 4 percentage points in the median, but by 19 to 28 in copper, TiN and AuAl₂, and in an earlier test by 38 in VN."}, "notes": ["The spectrum is that of independent particles, without local fields or spin–orbit coupling. The free electrons' damping isn't calculated, but taken as 0.1 eV. The transitions between bands are smeared by 0.1 eV, and their lifetimes, which would smooth peaks and dips, are left out.", "A reflectance is a flat surface's at normal incidence, and the colour is that of its mirror reflection in daylight. They and ε are means over polarisations. The film is free-standing and has that mean ε, and the sunlight is AM1.5G. The sphere is far smaller than the wavelength, and a value for a range is a mean over photon energy.", "The lowest plasmon is taken as the first energy at which ε₁ rises through zero with an ε₂ under 2, or under 5 if that zero is sharp. The strongest peak of energy loss can lie far higher. Over 8 eV ε₁ often grazes zero, so the plasmon can be many eV wide, and another zero could have counted. Its energy hasn't been tested against measurement."], "structure": {"cell": {"a": 15.953, "b": 4.559, "c": 7.058, "beta": 114.97}, "sites": [["Mg", "4i", 0.0971, 0, 0.4645], ["Mg", "4i", 0.1742, 0, 0.9313], ["Mg", "4i", 0.3186, 0, 0.7306], ["Mg", "4i", 0.4708, 0, 0.2445], ["In", "2a", 0, 0, 0], ["Ga", "4i", 0.3145, 0, 0.3271]], "relaxed_in": "r²SCAN", "starting_structure": "a calculated one from the Alexandria database"}, "values": {"unscreened_plasma_energy_of_free_electrons_eV": 5.58, "least_unscreened_plasma_energy_over_polarisations_eV": 5.38, "polarisation_of_plasmon_and_onset": "none, as they are those of the mean ε", "lowest_plasmon_eV": 11.92, "interband_onset_eV": null, "reflectance_percent": {"450 nm": 81, "550 nm": 79, "633 nm": 76, "650 nm": 75}, "permittivity_at_633_nm": {"ε1": -24, "ε2": 36}, "interband_ε2": {"0.5 eV": 58, "0.75 eV": 36, "1 eV": 51, "1.25 eV": 60, "1.5 eV": 55, "2 eV": 34, "3 eV": 8.9, "5 eV": 1.4}, "plasmonic_quality_−ε1/ε2_at_633_nm": 0.68, "colour_CIELAB": {"L*": 91, "a*": -1, "b*": -2, "C*": 2}, "sunlight_absorbed_by_an_opaque_piece_percent": 24, "daylight_through_a_10_nm_film_percent": 11, "width_of_hyperbolic_range_eV": 0.0, "absorption_of_a_small_sphere_in_water_um2_per_um3": {"400 to 700 nm": 7.0, "700 to 1350 nm": 2.5}, "mean_interband_ε2_from_800_to_2500_nm": 50}, "ground_state": {"method": "r²SCAN", "program": "dft", "energy_above_hull_meV_per_atom": 31, "magnetic_order": "none"}, "notes_on_the_results": {"notes": ["The free electrons' plasma energy is 5.58 eV (5.7 at 12° from a, 5.6 at 13° from c and 5.4 along b). The mean ε₁ first rises through zero at 0.92 eV, but with an ε₂ of 48 that is too damped to count as a plasmon. The lowest zero that is sharp, or has little loss, is the plasmon at 11.92 eV.", "Up to 8 eV, the mean ε₂ of the transitions between bands has a local peak of 60 at 1.3 eV. It is already over 1 at 0.3 eV, the lowest energy that is looked at, so no onset is given. A clear window, in which it stays under 1 just above the plasmon, is looked for only where the plasmon lies under 5 eV.", "At 633 nm, depending on the polarisation, the reflectance runs from 73 to 80%, a contrast of 7 points.", "The absorption of a small sphere of it in water has no strong, clear peak between 0.5 and 5 eV, but rises to 122 μm² per μm³ by 5 eV. The sphere's plasmon needs ε₁ near −3.5 and a small ε₂.", "From 0.83 eV to 1.43 eV, ε₁ is negative for one polarisation and positive for another. But to count as hyperbolic it has to be larger in size than ε₂ in both, and no such range is 0.05 eV wide. Within that stretch it comes nearest at 1.17 eV, where ε is −16 + 65i at 9° from a and 11 + 47i along b."]}, "run_times": {"this_property": ["r²SCAN single point with independent-particle optics (11 atoms, 240 k-points, 60-point k-mesh for the optics, 130 bands, k·p interpolation between the k-points): 30 s on 16 vCPUs (AMD EPYC)."]}}